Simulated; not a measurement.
{"formula": "C18H14O", "space_group": "P-1", "property": "relaxed structure and formation energy", "method": {"name": "r²SCAN+rVV10", "program": "dft", "known_error": "On molecular and organic crystals with hydrogen in our tests, none with a Hubbard U, it put 14 formation energies 0.1 eV per atom below their measured enthalpies, and made volumes 5% too small, on average. Its competing phases and elements may have used any of our builds. Put on one zero, their energies agreed within 0.13 meV per atom in nine of ten, but about one magnetic run in fifty ended in another state."}, "notes": ["The hull is built from a list of measured and predicted phases of these elements, in the same method. Most of those were relaxed by a learned potential and then loosely by DFT, which in a few left the potential's cell as it was.", "The formation energy leaves out zero-point energy, which matters with so much hydrogen.", "The cohesive energy is relative to free atoms, and not to free molecules.", "An organic compound can lie far above the hull and still keep, since its bonds change only over high barriers.", "The groups are judged by their atoms' distances, and leave out bonds to metals.", "A label such as C1 counts that element's sites, in the structure's order.", "The formation energy is relative to graphite, H₂ molecules and O₂ molecules.", "Our list of phases has no other structure of this formula, so none was compared."], "caution": "Some of these results are doubtful; see the notes after them.", "values": {"formation_energy_eV_per_atom": -0.031, "energy_above_hull_meV_per_atom": 183, "cohesive_energy_eV_per_atom": 5.31, "band_gap_eV": 1.98, "gap_is_direct": false, "least_direct_gap_eV": 2.02, "density_g_per_cm3": 1.33, "volume_Å3_per_atom": 9.3, "magnetic_order": "none", "covalent_groups_of_non_metals_per_formula_unit": {"C18H14O": 1}, "dimensions_of_bonding": 0, "is_polar": false, "nearest_neighbours_Å": {"C–H": 1.08, "C–O": 1.22, "C–C": 1.34}, "neighbours": {"C1": "3 H at 1.09 Å and 1 C at 1.49 Å", "C2, C9, C11, C13, C16 and C18": "3 C at 1.34 to 1.50 Å", "C3": "1 O at 1.22 Å and 2 C at 1.48 and 1.50 Å", "C4, C5, C6, C7, C10, C12, C14, C15 and C17": "1 H at 1.08 to 1.09 Å and 2 C at 1.37 to 1.42 Å (C–C–C 120 to 121°)", "C8": "2 H at 1.08 Å (117° apart) and 1 C at 1.34 Å", "H1, H2, H3, H4, H5, H6, H7, H8, H9, H10, H11, H12, H13 and H14": "1 C at 1.08 to 1.09 Å", "O": "1 C at 1.22 Å"}, "lowest_mixture_of_other_formulas": [{"formula": "CH4", "space_group": "I-43m", "share_of_atoms": 0.455, "formation_energy_eV_per_atom": -0.258, "structure_is_from": "the Materials Project"}, {"formula": "C", "share_of_atoms": 0.455}, {"formula": "H2O", "space_group": "R-3", "share_of_atoms": 0.091, "formation_energy_eV_per_atom": -1.067, "structure_is_from": "the Materials Project"}], "energy_above_that_mixture_meV_per_atom": 183}, "structure": {"cell": {"a": 8.592, "b": 9.142, "c": 9, "alpha": 66.95, "beta": 72.8, "gamma": 75.32}, "sites": [["C", "2i", 0.0045, 0.3052, 0.3859], ["C", "2i", 0.1502, 0.6592, 0.4952], ["C", "2i", 0.2026, 0.798, 0.348], ["C", "2i", 0.2078, 0.6878, 0.0819], ["C", "2i", 0.2065, 0.6453, 0.9527], ["C", "2i", 0.2098, 0.086, 0.7778], ["C", "2i", 0.2146, 0.1268, 0.9071], ["C", "2i", 0.2431, 0.5138, 0.517], ["C", "2i", 0.3513, 0.7328, 0.0896], ["C", "2i", 0.3482, 0.6457, 0.8226], ["C", "2i", 0.357, 0.7771, 0.2202], ["C", "2i", 0.348, 0.0941, 0.6431], ["C", "2i", 0.3574, 0.1764, 0.9099], ["C", "2i", 0.3647, 0.2174, 0.0413], ["C", "2i", 0.4876, 0.6902, 0.8245], ["C", "2i", 0.4945, 0.7353, 0.9563], ["C", "2i", 0.4883, 0.1398, 0.6417], ["C", "2i", 0.5009, 0.8194, 0.225], ["H", "2i", 0.0038, 0.7915, 0.6528], ["H", "2i", 0.0305, 0.4122, 0.278], ["H", "2i", 0.1092, 0.2609, 0.446], ["H", "2i", 0.0982, 0.688, 0.1801], ["H", "2i", 0.096, 0.6111, 0.949], ["H", "2i", 0.1012, 0.047, 0.7769], ["H", "2i", 0.1104, 0.1196, 1.012], ["H", "2i", 0.21, 0.4101, 0.625], ["H", "2i", 0.2589, 0.2099, 0.1446], ["H", "2i", 0.3554, 0.4957, 0.427], ["H", "2i", 0.3451, 0.6092, 0.7226], ["H", "2i", 0.3419, 0.0636, 0.5403], ["H", "2i", 0.4071, 0.854, 0.4626], ["H", "2i", 0.4031, 0.3089, 0.2746], ["O", "2i", 0.1221, 0.9326, 0.3296]], "relaxed_in": "r²SCAN+rVV10", "before_relaxation": {"source": "a measured one from the Crystallography Open Database", "space_group": "P-1", "cell": {"a": 8.76, "b": 9.178, "c": 9.203, "alpha": 67.21, "beta": 71.67, "gamma": 75.19}, "sites": [["C", "2i", 0.0003, 0.3052, 0.3877], ["C", "2i", 0.1552, 0.6619, 0.4932], ["C", "2i", 0.1995, 0.7996, 0.3436], ["C", "2i", 0.209, 0.6912, 0.0803], ["C", "2i", 0.2101, 0.6484, 0.9538], ["C", "2i", 0.2175, 0.0913, 0.7795], ["C", "2i", 0.2203, 0.1313, 0.9064], ["C", "2i", 0.2519, 0.5217, 0.5154], ["C", "2i", 0.3506, 0.7359, 0.0877], ["C", "2i", 0.3521, 0.6476, 0.8257], ["C", "2i", 0.3543, 0.7803, 0.2161], ["C", "2i", 0.3565, 0.0964, 0.6475], ["C", "2i", 0.3621, 0.1783, 0.9102], ["C", "2i", 0.3674, 0.2192, 0.0394], ["C", "2i", 0.4888, 0.6902, 0.8272], ["C", "2i", 0.4937, 0.736, 0.9575], ["C", "2i", 0.4949, 0.1385, 0.6467], ["C", "2i", 0.4961, 0.8204, 0.2217], ["H", "2i", 0.005, 0.7836, 0.6436], ["H", "2i", 0.0155, 0.4009, 0.291], ["H", "2i", 0.092, 0.277, 0.4379], ["H", "2i", 0.1129, 0.6914, 0.1647], ["H", "2i", 0.1149, 0.6188, 0.9513], ["H", "2i", 0.1223, 0.0599, 0.7793], ["H", "2i", 0.1265, 0.1278, 0.9939], ["H", "2i", 0.2235, 0.4338, 0.611], ["H", "2i", 0.2741, 0.2164, 0.1273], ["H", "2i", 0.3495, 0.5094, 0.4356], ["H", "2i", 0.3514, 0.617, 0.7384], ["H", "2i", 0.3528, 0.0701, 0.5586], ["H", "2i", 0.4131, 0.8595, 0.4425], ["H", "2i", 0.4172, 0.3103, 0.2596], ["O", "2i", 0.1123, 0.929, 0.3228]]}}, "measured": ["Measured at 100 K: a = 8.760 Å, b = 9.178 Å, c = 9.203 Å, α = 67.21°, β = 71.67° and γ = 75.19° (Agrahari et al., Acta Crystallographica E, 2015; COD 2240492). The relaxed volume is 4.1% smaller. In the measured cell, the relaxed fractional coordinates put every atom but H within 0.14 Å of its measured place, and every H within 0.26 Å. A measured place of H is often rough, above all where it was found with X-rays, which hardly see H and put it too near the atom that it is bonded to."], "notes_on_the_results": {"notes": ["DFT reaches this structure both by itself and after a learned potential has taken the relaxation's first steps. No distortion of lower symmetry was looked for, except any that an order of spins or orbitals brings, so the crystal may be unstable against one.", "The strongest bonds, judged by their lengths, form separate C₁₈H₁₄O groups, and the shortest contact between those is H–H at 2.18 Å. Between atoms other than H it is C–O at 3.33 Å.", "No moments survive from a start with parallel spins.", "The band gap is indirect, from the zone-boundary point k = (0.5, 0, 0.5) to a point near k = (0.46, 0.41, 0.14). The least direct gap lies at the zone-boundary point k = (0.5, 0.5, 0.5). Here k is in the reciprocal axes of the conventional cell.", "In our tests on crystals of molecules, so narrow a gap in r²SCAN+rVV10 was typically 25 to 40% narrower than HSE06's, which may itself be too narrow."]}, "run_times": {"relaxation_and_ground_state": ["The learned potential PET-MAD, first guess at the structure, which DFT may not use (66 atoms): 34 s on 4 vCPUs (Intel Xeon).", "r²SCAN+rVV10 single point, 2 runs (66 atoms, spin-polarised): 14 s (18 k-points) and 24 s (3×3×3 k-mesh) on 16 vCPUs (Intel Xeon).", "r²SCAN+rVV10 relaxation, 5 runs (66 atoms): from 7 s (3×3×3 k-mesh, 2 steps) to 70 s (18 k-points, 16 steps) on 16 vCPUs, summing to 2.5 min.", "r²SCAN+rVV10 single point with band energies, 3 runs (66 atoms, 3×3×3 k-mesh): from 15 s (bands at 91 k-points) to 49 s (bands at 96 k-points) on 16 vCPUs, summing to 94 s.", "Together these used 78 vCPU-minutes."]}}